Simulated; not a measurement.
{"formula": "Nb14RhIr", "space_group": "Cmmm", "property": "relaxed structure and formation energy", "method": {"name": "r²SCAN", "program": "dft", "known_error": "On alloys and other crystals with few anions or none in our tests, it missed measured formation enthalpies by 0.05 eV per atom and volumes by 1.5% on average. Its competing phases and elements may have used any of our builds. Put on one zero, their energies agreed within 0.13 meV per atom in nine of ten, but about one magnetic run in fifty ended in another state."}, "notes": ["A learned potential took the relaxation's first steps, and DFT finished it. No distortion of lower symmetry was looked for, except any that an order of spins or orbitals brings, so the crystal may be unstable against one.", "The values with spin–orbit coupling rest on a further run, with no atom moved. All the others leave it out.", "The hull is built from a list of measured and predicted phases of these elements, in the same method. Most of those were relaxed by a learned potential and then loosely by DFT, which in a few left the potential's cell as it was.", "In our tests the cohesive energies of 22 transition metals missed by 0.4 eV per atom on average, and a compound carries its elements' errors in proportion.", "The states at the Fermi level are averaged over about 0.1 eV.", "A label such as Nb1 counts that element's sites, in the structure's order.", "The formation energy is relative to bcc Nb, fcc Rh and fcc Ir.", "Our list of phases has no other structure of this formula, so none was compared."], "structure": {"cell": {"a": 6.56, "b": 9.285, "c": 9.146}, "sites": [["Nb", "2a", 0, 0, 0], ["Nb", "2b", 0.5, 0, 0], ["Nb", "4e", 0.25, 0.25, 0], ["Nb", "4f", 0.25, 0.25, 0.5], ["Nb", "8n", 0, 0.2501, 0.2553], ["Nb", "8o", 0.2495, 0, 0.2577], ["Rh", "2c", 0.5, 0, 0.5], ["Ir", "2d", 0, 0, 0.5]], "relaxed_in": "r²SCAN", "before_relaxation": {"source": "a calculated one from the Alexandria database", "space_group": "Cmmm", "cell": {"a": 6.6, "b": 9.349, "c": 9.202}, "sites": [["Nb", "2a", 0, 0, 0], ["Nb", "2b", 0.5, 0, 0], ["Nb", "4e", 0.25, 0.25, 0], ["Nb", "4f", 0.25, 0.25, 0.5], ["Nb", "8n", 0, 0.2501, 0.2549], ["Nb", "8o", 0.2494, 0, 0.2572], ["Rh", "2c", 0.5, 0, 0.5], ["Ir", "2d", 0, 0, 0.5]]}}, "values": {"formation_energy_eV_per_atom": -0.182, "energy_above_hull_meV_per_atom": 28, "cohesive_energy_eV_per_atom": 6.6, "band_gap_eV": 0.0, "states_at_fermi_level_per_eV_per_atom": 0.85, "unenhanced_sommerfeld_coefficient_mJ_per_K2_per_mol_of_atoms": 1.99, "density_g_per_cm3": 9.51, "volume_Å3_per_atom": 17.41, "magnetic_order": "none", "formation_energy_with_spin_orbit_eV_per_atom": -0.184, "band_gap_with_spin_orbit_eV": 0.0, "states_at_fermi_level_with_spin_orbit_per_eV_per_atom": 0.84, "dimensions_of_bonding": 3, "is_polar": false, "nearest_neighbours_Å": {"Nb–Ir": 2.76, "Nb–Rh": 2.76, "Nb–Nb": 2.77}, "neighbours": {"Nb1, Nb2 and Nb3": "14 Nb (8 at 2.84 to 2.87 and 6 at 3.28 to 3.31 Å)", "Nb4": "10 Nb (4 at 2.77, 4 at 3.21 and 2 at 3.28 Å), 2 Rh at 2.84 Å and 2 Ir at 2.84 Å", "Nb5": "12 Nb (8 at 2.77 to 2.85 and 4 at 3.28 to 3.29 Å), 1 Rh at 3.22 Å and 1 Ir at 3.23 Å", "Nb6": "1 Ir at 2.76 Å, 1 Rh at 2.76 Å and 12 Nb at 2.84 to 3.31 Å", "Rh": "12 Nb (4 at 2.76, 4 at 2.84 and 4 at 3.22 Å) and 2 Ir at 3.28 Å", "Ir": "12 Nb (4 at 2.76, 4 at 2.84 and 4 at 3.23 Å) and 2 Rh at 3.28 Å"}, "lowest_mixture_of_other_formulas": [{"formula": "Nb8Rh", "space_group": "I4/mmm", "share_of_atoms": 0.562, "formation_energy_eV_per_atom": -0.157, "structure_is_from": "OQMD"}, {"formula": "Nb15Ir", "space_group": "Pm-3m", "share_of_atoms": 0.25, "formation_energy_eV_per_atom": -0.126, "structure_is_from": "our own calculations"}, {"formula": "Nb3Ir", "space_group": "Pm-3n", "share_of_atoms": 0.188, "formation_energy_eV_per_atom": -0.487, "structure_is_from": "the Materials Project"}], "energy_above_that_mixture_meV_per_atom": 28}, "notes_on_the_results": {"notes": ["No lower state came from starting with parallel or opposed spins."]}, "run_times": {"relaxation_and_ground_state": ["The learned potential PET-MAD, first guess at the structure, which DFT may not use (16 atoms): 30 s on 4 vCPUs (AMD EPYC).", "r²SCAN single point, 4 runs (16 atoms): from 18 s to 30 s (both of those: 144 k-points, light settings) on 4 vCPUs, summing to 88 s.", "r²SCAN single point, 18 runs: from 6 s (16 atoms, 144 k-points, spin-polarised, light settings) to 58 s (32 atoms, 72 k-points, spin-polarised, light settings) on 16 vCPUs, summing to 5.0 min.", "r²SCAN relaxation, 2 runs (16 atoms): 13 s (144 k-points, 6 steps) and 34 s (800 k-points, 4 steps) on 16 vCPUs (AMD EPYC).", "r²SCAN single point with band energies (16 atoms, 180 k-points, bands at 140 k-points): 46 s on 16 vCPUs (Intel Xeon).", "r²SCAN single point with density of states (16 atoms, 108 k-points, 864-point k-mesh for the density of states): 21 s on 16 vCPUs (Intel Xeon).", "r²SCAN+SOC single point with density of states (16 atoms, 108 k-points, 864-point k-mesh for the density of states): 60 s on 16 vCPUs (Intel Xeon).", "Together these used 2.3 vCPU-hours."]}}